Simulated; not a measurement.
{"formula": "SrZnSi", "space_group": "P6_3/mmc", "property": "electric field gradients and quadrupole couplings", "method": {"name": "r²SCAN", "program": "dft", "known_error": "In our tests on 74 crystals, 83 quadrupole couplings of various elements lay typically 10% from the measured ones, and within 25% four times in five, though small ones can be far off."}, "notes": ["The gradients are for atoms at rest. Vzz is the tensor's principal value of largest size. A coupling is the size of eQVzz/h, for the isotope's tabulated quadrupole moment Q (Stone, IAEA, INDC(NDS)-0833, 2021)."], "caution": "Some of these results are doubtful; see the notes after them.", "values": {"sites": {"Sr": {"Vzz_1e21_V_per_m2": -1.45, "asymmetry": 0.0, "isotope": "87Sr", "quadrupole_coupling_size_MHz": 10.7, "highest_NQR_line_MHz": 1.78}, "Zn": {"Vzz_1e21_V_per_m2": 11.9, "asymmetry": 0.0, "Vzz_axis": "along c", "isotope": "67Zn", "quadrupole_coupling_size_MHz": 35.2, "highest_NQR_line_MHz": 10.6}, "Si": {"Vzz_1e21_V_per_m2": -0.44, "asymmetry": 0.0}}}, "structure": {"cell": {"a": 4.274, "c": 9.037}, "sites": [["Sr", "2a", 0, 0, 0], ["Zn", "2c", "1/3", "2/3", 0.25], ["Si", "2d", "1/3", "2/3", 0.75]], "relaxed_in": "r²SCAN", "starting_structure": "a calculated one from the Materials Project"}, "ground_state": {"method": "r²SCAN", "program": "dft", "energy_above_hull_meV_per_atom": 0, "magnetic_order": "none"}, "notes_on_the_results": {"notes": ["At Sr and Si, a coarser mesh of k-points may change the gradient by up to a quarter, or by 0.04 × 10²¹ V/m² where it is small.", "The remaining notes are on the crystal's structure and ground state.", "Learned potentials relaxed some other structures of this formula and put them higher, and DFT didn't calculate them, so one may still be lower."]}, "run_times": {"this_property": ["r²SCAN single point with electric field gradients, 2 runs (6 atoms): 9 s (1,575 k-points) and 14 s (3,249 k-points) on 4 vCPUs (AMD EPYC)."]}}